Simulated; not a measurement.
{"formula": "MgNpCl6", "space_group": "R-3", "property": "effective masses", "method": {"name": "r²SCAN+rVV10 without spin–orbit coupling or phonons, as the bare bands' conductivity masses, averaged over each edge's carriers at 300 K", "program": "The DFT code and BoltzTraP2 26.3.1"}, "notes": ["A carrier's mass is the harmonic mean over directions.", "The distance to the next band is the least at one k-point, among the states within 0.1 eV of the edge.", "A density-of-states mass is that of one band with both spins which would hold as many carriers.", "The moments are held in their order, which a real crystal may have lost at 300 K. Another order, even of nearly the same energy, can halve or double a heavy mass.", "In reality an actinide's 5f bands are much changed by spin–orbit coupling and by correlation, which are left out, so the figures for any edge that is made of them are only a rough guide.", "Coordinates of k are in the reciprocal axes of the conventional cell.", "The remaining notes are on the crystal's structure and ground state.", "A partly filled 5f shell has several states in r²SCAN, and a calculation can end in one that is up to 0.1 eV per atom above the lowest, with another gap and another ranking of the magnetic orders.", "The ground state's moments on neptunium are the spins alone, without the orbital moments that spin–orbit coupling brings. The real moments on neptunium, and their order, may be quite different, or they may vanish.", "r²SCAN puts the filled 5f levels of neptunium too high and the empty ones too low, so the real gap may be much wider than r²SCAN's, as it was by 1.5 to 2 eV in our tests of three dioxides.", "r²SCAN+rVV10 can choose the wrong magnetic order, or give one to a crystal that really has none."], "caution": "Some of these results are doubtful; see the notes after them.", "structure": {"cell": {"a": 6.308, "c": 17.671}, "sites": [["Mg", "3a", 0, 0, 0], ["Np", "3b", 0, 0, 0.5], ["Cl", "18f", 0.0079, 0.3404, 0.7477]], "relaxed_in": "r²SCAN+rVV10", "starting_structure": "a calculated one from the Alexandria database"}, "values": {"electron_mass_mₑ": 13, "electron_masses_by_direction_mₑ": {"in the ab plane": 19, "along c": 7.4}, "electron_density_of_states_mass_mₑ": 7.1, "effective_density_of_conduction_states_at_300_K_per_cm3": 4.8e+20, "conduction_bottom_at": "zone-boundary point k = (0, 0, 1.5)", "distance_to_the_next_conduction_band_of_its_spin_eV": 0.02, "distance_to_the_conduction_bottom_of_the_other_spin_eV": 0.6, "hole_mass_mₑ": 13, "hole_masses_by_direction_mₑ": {"in the ab plane": 18, "along c": 7.9}, "hole_density_of_states_mass_mₑ": 15, "effective_density_of_valence_states_at_300_K_per_cm3": 1.5e+21, "valence_top_at": "near k = (0.14, 0.05, 0.17)", "distance_to_the_next_valence_band_of_its_spin_eV": 0.0, "distance_to_the_valence_top_of_the_other_spin_eV": 0.9}, "ground_state": {"method": "r²SCAN+rVV10", "program": "dft", "energy_above_hull_meV_per_atom": 16, "magnetic_order": "ferromagnetic", "kind_of_order_is_decided_in_this_method": false}, "notes_on_the_results": {"notes": ["HSE06 puts the conduction bottom at zone-boundary point k = (0.5, 0, 0.5), so the electrons' masses may differ from these.", "HSE06 puts the valence top at zone-boundary point k = (0.5, 0, 0.5), so the holes' masses may differ from these.", "The gap of these bands, 1.69 eV, is well under HSE06's, 3.36, so their edges may be other states than the real ones, or have other shapes.", "The remaining notes are on the crystal's structure and ground state.", "The magnetic order is undecided, since the lowest states are too close to rank with confidence."], "on_the_method": {"known_error": "We have no test on magnets or on bands as narrow as its electrons' and holes', whose masses depend strongly on the functional, and whose real carriers often hop as small polarons."}}, "run_times": {"this_property": ["r²SCAN+rVV10 single point with band energies, 6 runs (8 atoms, 6×6×6 k-mesh, spin-polarised): from 45 s (bands at 42 k-points) to 2.0 min (bands at 320 k-points) on 16 vCPUs, summing to 9.6 min.", "BoltzTraP2, band interpolation and Boltzmann transport (8 atoms, 7 bands, 456 irreducible k-points): 9 s on 4 vCPUs (AMD EPYC).", "Together these used 2.6 vCPU-hours."]}}